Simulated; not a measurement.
{"formula": "C13H13FO4S", "space_group": "P-1", "property": "band gap", "method": {"name": "HSE06, without phonons or spin–orbit coupling, but for the values that name the coupling", "program": "dft", "known_error": "In our tests on crystals of molecules or rare-gas atoms, HSE06's gap was 2 to 4.6 eV narrower than our G₀W₀'s and 3.8 narrower than one measured band gap, though 0.3 above one edge of absorption."}, "notes": ["Coordinates of k are in the reciprocal axes of the conventional cell."], "values": {"band_gap_eV": 4.45, "gap_type": "indirect", "valence_top_at": "zone-boundary point k = (0.5, 0.5, 0)", "conduction_bottom_at": "zone-boundary point k = (0, 0.5, 0.5)", "least_direct_gap_eV": 4.52, "least_direct_gap_at": "zone-boundary point k = (0, 0.5, 0.5)", "band_gap_with_spin_orbit_eV": 4.45}, "structure": {"cell": {"a": 7.678, "b": 8.893, "c": 10.402, "alpha": 73.21, "beta": 78.62, "gamma": 66.27}, "sites": [["C", "2i", -0.003, 0.3764, 0.2874], ["C", "2i", 0.0223, 0.2315, 0.9551], ["C", "2i", 0.0242, 0.2113, 0.5221], ["C", "2i", 0.0545, 0.7315, 0.6009], ["C", "2i", 0.1359, 0.4321, 0.3035], ["C", "2i", 0.1619, 0.2671, 0.5381], ["C", "2i", 0.2126, 0.377, 0.4278], ["C", "2i", 0.2307, 0.5419, 0.2202], ["C", "2i", 0.3528, 0.546, 0.297], ["C", "2i", 0.3984, 0.8237, 0.2233], ["C", "2i", 0.4124, 0.874, 0.7603], ["C", "2i", 0.4668, 0.0746, 0.1764], ["C", "2i", 0.4887, 0.6333, 0.2669], ["H", "2i", 0.0247, 0.8738, 0.3959], ["H", "2i", 0.0467, 0.1608, 0.0589], ["H", "2i", 0.0508, 0.1451, 0.891], ["H", "2i", 0.0678, 0.5866, 0.8061], ["H", "2i", 0.1091, 0.3095, 0.9204], ["H", "2i", 0.2255, 0.2273, 0.6321], ["H", "2i", 0.2602, 0.9359, 0.788], ["H", "2i", 0.3151, 0.1314, 0.2068], ["H", "2i", 0.4377, 0.9048, 0.6506], ["H", "2i", 0.4082, 0.4076, 0.8178], ["H", "2i", 0.4884, 0.1062, 0.0663], ["H", "2i", 0.4306, 0.4024, 0.6467], ["H", "2i", 0.4478, 0.7381, 0.795], ["O", "2i", 0.2373, 0.9038, 0.1909], ["O", "2i", 0.2521, 0.4987, 0.9785], ["O", "2i", 0.3436, 0.4476, 0.4237], ["O", "2i", 0.4741, 0.1086, 0.7789], ["S", "2i", 0.2267, 0.6352, 0.0468], ["F", "2i", 0.1924, 0.7849, 0.6107]], "relaxed_in": "r²SCAN+rVV10", "starting_structure": "a measured one from the Crystallography Open Database"}, "ground_state": {"method": "r²SCAN+rVV10", "program": "dft", "energy_above_hull_meV_per_atom": 243, "band_gap_eV": 3.53, "magnetic_order": "none"}, "notes_on_the_results": {"notes": ["Spin–orbit coupling doesn't change the gap in r²SCAN on this structure, and so is taken not to change HSE06's.", "The remaining notes are on the crystal's structure and ground state.", "Its volume ends 6% smaller than in the measured structure from which it began. The calculation leaves out thermal and zero-point expansion."]}, "run_times": {"this_property": ["HSE06 single point with band energies (64 atoms, 12 k-points, bands at 6 k-points): 32 s on 32 vCPUs (Intel Xeon).", "r²SCAN single point, 2 runs (64 atoms): 5 s (18 k-points) and 36 s (75 k-points) on 16 vCPUs.", "r²SCAN single point with band energies, 3 runs (64 atoms, 18 k-points): from 6 s (bands at 15 k-points) to 34 s (bands at 67 k-points) on 16 vCPUs, summing to 58 s.", "r²SCAN+SOC single point with band energies (64 atoms, 18 k-points, with a search for the band edges over many further k-points): 34 s on 16 vCPUs (Intel Xeon).", "Together these used 53 vCPU-minutes.", "Of these, the runs added for a study of the band edges with spin–orbit coupling (methods run: r²SCAN, r²SCAN+SOC) used 35 vCPU-minutes.", "A calculation may also rest on runs that weren't added for it."]}}